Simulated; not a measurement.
{"material": "MoNi₄ on Ga₂AsSb(001)", "family": "metallic compounds on III–V and II–VI semiconductors", "design": {"semiconductor": "Ga2AsSb", "face": "(001)", "contact": "MoNi4"}, "name": "MoNi₄ on Ga₂AsSb(001)", "semiconductor": "Ga2AsSb", "semiconductor_face": "(001)", "contact": "MoNi4", "contact_structure": "relaxed from COD 1523776", "contact_space_group": "I4/m", "spin": "none, so any magnetic order is left out", "terminating_element": null, "segregated_element": null, "method": "Periodic cells of alternating semiconductor and contact, each with two interfaces and its own orientation of the contact, which takes the strain. The learned potential PET-MAD chose each cell's endings and arrangement. Our DFT code then relaxed all but the semiconductor's middle in r²SCAN (PAW, 480 eV). A barrier joins r²SCAN's Fermi level to the bulk's HSE06 band edges through the electrostatic potential in that middle, with spin–orbit coupling in the valence edge. It and the interface energy are means of the cell's two interfaces. The interface energy is against the bulk semiconductor and the strained contact, whose strain energy is the learned potential's, at the chemical potentials given, and against the pure element for any added atoms. A relaxation has settled once its forces are under 0.12 eV/Å and the next step promises under 0.03 eV, or once they are under 0.35 eV/Å and two steps have gained under 0.03 eV.", "check_against_measurements": {"summary": "This method failed its comparison with measurements on such contacts. Against 47 published barriers of cleanly laid contacts on III–V crystals, nearly all pure metals and two on an antimony-covered face, it was 0.30 eV off (root mean square), and 0.19 eV too low on average. The difference between two contacts on one crystal was 0.22 eV off, which is worse than the 0.17 eV of predicting none, though the difference between two semiconductors under one metal did beat that. These compounds, the ordered alloys and interface energies are unchecked. So these values are this method's, and aren't known to be a real contact's.", "properties": {}}, "notes": ["arsenic's chemical potential is against its layers as r²SCAN relaxed them, which lie much further apart than in grey arsenic", "every interface is clean and at 0 K; the search lets the outer 3 to 4 Å of each crystal mix, which for a reactive metal can take up most or all of the contact, as that may be only 11 Å thick", "the search is short and can miss the lowest arrangement, and the barriers have no image lowering or band bending", "the k-mesh is shifted to leave out the zone's centre, so states at a band's very edge aren't sampled; a negative barrier means that the Fermi level lies in the band, and its size is rough", "VASP supplied the band edges' small steps from the k-mesh to the true extrema, and the spin–orbit shift", "Ga₂AsSb is an ordered crystal, which stands for the alloy with equal parts", "a parent compound's calculated gap is 0.2 to 0.4 eV too narrow, so this crystal's is probably narrower than the real alloy's"], "caution": "Some of these results are doubtful; see the notes after them.", "electron_barrier_eV": 0.22, "hole_barrier_eV": 0.19, "hse06_band_gap_eV": 0.41, "interface_energy_J_per_m2": 0.5, "values_are": "means over the cells", "cells_without_a_result": 0, "barrier_standard_error_eV": 0.12, "barrier_standard_error_is": "from the difference between a cell's two interfaces", "chemical_potentials_against_the_elements_eV": {"Ga": -0.2, "As": -0.41, "Sb": -0.41, "Mo": -0.09, "Ni": -0.02}, "cells": [{"contact_face": "(110)", "contact_strains_percent": [4.1, -5.2], "area_angstrom2": 69.7, "formula": "As20Ga38Mo15Ni75Sb16", "electron_barrier_eV": 0.31, "hole_barrier_eV": 0.1, "interface_energy_J_per_m2": 0.4, "rough_electron_barriers_at_the_semiconductors_upper_and_lower_faces_from_the_field_in_its_middle_eV": [0.56, 0.07], "k_mesh": [4, 4, 1], "largest_force_eV_per_angstrom": 0.032, "relaxation_settled": true, "thickest_mixed_layer_angstrom": 1.0, "contact_atoms": 90, "contact_atoms_over_3.6_angstrom_from_the_semiconductors": 51, "structure_from_the_learned_potential": {"lattice_angstrom": [[0.0, 8.351, 0.0], [-8.351, -4.176, 0.0], [-2.538, 0.07, 40.475]], "species": ["Mo", "Mo", "Mo", "Mo", "Mo", "Ni", "Ni", "Ni", "Ni", "Ni", "Ni", "Ni", "Ni", "Ni", "Ni", "Ga", "Ni", "Ni", "Ni", "Ni", "Ni", "Ni", "Ni", "Ni", "Ni", "As", "As", "Ga", "As", "As", "Ga", "Ga", "Ga", "Ga", "Sb", "Sb", "Sb", "Sb", "Ga", "Ga", "Ga", "Ga", "As", "As", "As", "As", "Ga", "Ga", "Ga", "Ga", "Sb", "Sb", "Sb", "Sb", "Ga", "Ga", "Ga", "Ga", "As", "As", "As", "As", "Ga", "Ga", "Ga", "Ga", "Sb", "Sb", "Sb", "Sb", "Ga", "Ga", "Ga", "Ga", "As", "As", "As", "As", "Ga", "Ga", "Ga", "Ga", "Sb", "Sb", "Sb", "Sb", "Ga", "Ga", "Ga", "Ga", "As", "As", "As", "Ni", "Ga", "Ga", "Ga", "Ga", "As", "Ni", "Ni", "Ni", "Ni", "Ni", "Ni", "Ni", "Ni", "Ni", "Ni", "Ni", "Ni", "Ni", "Ni", "Ni", "Mo", "Mo", "Mo", "Mo", "Mo", "Ni", "Ni", "Ni", "Ni", "Ni", "Ni", "Ni", "Ni", "Ni", "Ni", "Ni", "Ni", "Ni", "Ni", "Ni", "Ni", "Ni", "Ni", "Ni", "Ni", "Mo", "Mo", "Mo", "Mo", "Mo", "Ni", "Ni", "Ni", "Ni", "Ni", "Ni", "Ni", "Ni", "Ni", "Ni", "Ni", "Ni", "Ni", "Ni", "Ni", "Ni", "Ni", "Ni", "Ni", "Ni"], "cartesian_positions_angstrom": [[-1.206, -0.205, -16.158], [-7.875, -0.258, -16.056], [-2.874, 3.927, -16.053], [-4.554, -0.244, -16.022], [-6.214, 3.939, -16.003], [-2.845, 6.427, -15.255], [-7.876, 2.259, -15.24], [-1.22, 2.229, -15.255], [-6.205, -1.925, -15.178], [-4.572, 2.264, -15.177], [-4.508, 4.798, -14.415], [-6.243, 0.579, -14.432], [-1.184, 4.721, -14.439], [-2.846, 0.582, -14.405], [-7.946, -3.579, -14.375], [-1.175, 7.148, -13.648], [-4.468, -1.114, -13.608], [-7.939, -1.182, -13.61], [-2.856, 3.044, -13.601], [-6.282, 3.108, -13.525], [-6.137, -2.693, -12.71], [-4.65, 1.488, -12.732], [-2.762, 5.614, -12.676], [-1.301, 1.389, -12.644], [-7.863, 1.409, -12.698], [-4.503, 3.987, -12.217], [-1.165, 3.93, -12.155], [-6.215, -0.336, -12.162], [-3.052, -0.068, -12.017], [-7.798, 4.26, -12.001], [-6.275, 1.862, -10.801], [-1.956, 2.058, -10.444], [-2.216, 6.238, -10.478], [-6.255, -2.123, -10.383], [-4.214, 2.11, -9.008], [-8.328, 2.114, -9.012], [-8.306, -2.077, -8.766], [-4.203, 6.237, -8.774], [-4.177, 0.054, -7.305], [-4.178, 4.117, -7.272], [0.004, -0.043, -7.28], [-8.354, 0.079, -7.295], [-6.264, 0.0, -5.906], [-6.264, 4.176, -5.906], [-2.088, 0.0, -5.906], [-2.088, 4.176, -5.906], [-6.264, -2.088, -4.532], [-6.264, 2.088, -4.532], [-2.088, 6.264, -4.532], [-2.088, 2.088, -4.532], [-4.176, 6.264, -2.952], [-4.176, 2.088, -2.952], [0.0, 6.264, -2.952], [-8.351, -2.088, -2.952], [-4.176, 0.0, -1.374], [-4.176, 4.176, -1.374], [0.0, 0.0, -1.374], [-8.351, 0.0, -1.374], [-6.264, 0.0, -0.0], [-6.264, 4.176, -0.0], [-2.088, 0.0, -0.0], [-2.088, 4.176, -0.0], [-6.264, -2.088, 1.374], [-6.264, 2.088, 1.374], [-2.088, 6.264, 1.374], [-2.088, 2.088, 1.374], [-4.176, 6.264, 2.953], [-4.176, 2.088, 2.953], [0.0, 6.264, 2.953], [-8.351, -2.088, 2.953], [-4.176, 0.0, 4.532], [-4.176, 4.176, 4.532], [0.0, 0.0, 4.532], [-8.351, 0.0, 4.532], [-6.264, 0.0, 5.905], [-6.264, 4.176, 5.905], [-2.088, 0.0, 5.905], [-2.088, 4.176, 5.905], [-6.26, -2.094, 7.312], [-6.268, 2.087, 7.304], [-2.092, 6.285, 7.277], [-2.087, 2.068, 7.287], [-0.021, 6.412, 8.868], [-4.154, -1.915, 8.876], [-4.162, 2.004, 8.881], [-0.018, 1.954, 8.895], [-0.05, 4.198, 10.199], [-4.092, 4.231, 10.219], [-3.937, 0.059, 10.774], [-0.248, -0.009, 10.808], [-2.062, 4.092, 11.616], [-6.103, 4.194, 11.64], [-6.419, 0.032, 11.647], [-2.101, -0.307, 12.29], [-2.083, 2.054, 12.927], [-7.106, -1.863, 13.074], [-5.424, 2.306, 13.076], [-0.354, 6.554, 13.139], [-3.75, -1.79, 13.22], [-2.084, 5.002, 13.739], [-5.384, 4.946, 13.764], [-0.355, 0.676, 13.782], [-7.095, 0.748, 13.786], [-3.803, 0.684, 13.806], [-0.455, 3.212, 14.61], [-3.705, 3.189, 14.622], [-5.435, -0.953, 14.697], [-7.049, 3.24, 14.696], [-2.059, -0.933, 14.709], [-7.091, -2.648, 15.468], [-2.066, 1.516, 15.468], [-0.389, 5.691, 15.473], [-3.742, 5.694, 15.48], [-5.413, 1.522, 15.481], [-2.07, 4.024, 16.276], [-5.39, 4.02, 16.29], [-7.11, -0.154, 16.29], [-0.383, -0.137, 16.312], [-3.747, -0.136, 16.314], [-2.065, 6.512, 17.095], [-0.408, 2.331, 17.102], [-3.735, 2.328, 17.101], [-5.415, -1.846, 17.105], [-7.079, 2.331, 17.11], [-5.416, 0.675, 17.927], [-3.734, 4.855, 17.929], [-0.41, 4.854, 17.934], [-7.07, -3.497, 17.931], [-2.072, 0.68, 17.932], [-7.085, -1.009, 18.715], [-5.404, 3.17, 18.718], [-2.074, 3.17, 18.717], [-0.399, 7.345, 18.719], [-3.739, -1.005, 18.717], [-7.082, 1.518, 19.534], [-5.404, -2.655, 19.542], [-2.074, 5.698, 19.542], [-0.401, 1.517, 19.536], [-3.744, 1.521, 19.544], [-0.403, 4.009, 20.357], [-7.08, 4.011, 20.36], [-3.742, 4.011, 20.368], [-2.067, -0.164, 20.356], [-5.418, -0.166, 20.351], [-7.086, -1.855, 21.17], [-5.426, 2.33, 21.183], [-2.063, 2.328, 21.181], [-0.394, 6.499, 21.173], [-3.738, -1.844, 21.186], [-7.085, 0.673, 21.994], [-5.416, 4.853, 22.007], [-2.063, 4.85, 22.002], [-0.398, 0.676, 22.002], [-3.745, 0.687, 21.99], [-0.385, 3.167, 22.79], [-7.103, 3.179, 22.801], [-3.744, 3.158, 22.787], [-2.045, -1.009, 22.785], [-5.431, -1.016, 22.778], [-0.39, 5.692, 23.618], [-7.092, -2.659, 23.628], [-3.73, 5.684, 23.609], [-2.042, 1.521, 23.627], [-5.453, 1.522, 23.625]]}, "structure_relaxed_in_r2scan": {"lattice_angstrom": [[0.0, 8.351, 0.0], [-8.351, -4.176, 0.0], [-2.534, 0.055, 40.455]], "species": ["Mo", "Mo", "Mo", "Mo", "Mo", "Ni", "Ni", "Ni", "Ni", "Ni", "Ni", "Ni", "Ni", "Ni", "Ni", "Ga", "Ni", "Ni", "Ni", "Ni", "Ni", "Ni", "Ni", "Ni", "Ni", "As", "As", "Ga", "As", "As", "Ga", "Ga", "Ga", "Ga", "Sb", "Sb", "Sb", "Sb", "Ga", "Ga", "Ga", "Ga", "As", "As", "As", "As", "Ga", "Ga", "Ga", "Ga", "Sb", "Sb", "Sb", "Sb", "Ga", "Ga", "Ga", "Ga", "As", "As", "As", "As", "Ga", "Ga", "Ga", "Ga", "Sb", "Sb", "Sb", "Sb", "Ga", "Ga", "Ga", "Ga", "As", "As", "As", "As", "Ga", "Ga", "Ga", "Ga", "Sb", "Sb", "Sb", "Sb", "Ga", "Ga", "Ga", "Ga", "As", "As", "As", "Ni", "Ga", "Ga", "Ga", "Ga", "As", "Ni", "Ni", "Ni", "Ni", "Ni", "Ni", "Ni", "Ni", "Ni", "Ni", "Ni", "Ni", "Ni", "Ni", "Ni", "Mo", "Mo", "Mo", "Mo", "Mo", "Ni", "Ni", "Ni", "Ni", "Ni", "Ni", "Ni", "Ni", "Ni", "Ni", "Ni", "Ni", "Ni", "Ni", "Ni", "Ni", "Ni", "Ni", "Ni", "Ni", "Mo", "Mo", "Mo", "Mo", "Mo", "Ni", "Ni", "Ni", "Ni", "Ni", "Ni", "Ni", "Ni", "Ni", "Ni", "Ni", "Ni", "Ni", "Ni", "Ni", "Ni", "Ni", "Ni", "Ni", "Ni"], "cartesian_positions_angstrom": [[-1.208, -0.199, -16.134], [-7.877, -0.243, -16.048], [-2.876, 3.94, -16.044], [-4.559, -0.226, -16.023], [-6.213, 3.961, -16.014], [-2.852, 6.452, -15.23], [-7.868, 2.283, -15.221], [-1.222, 2.251, -15.229], [-6.206, -1.9, -15.168], [-4.59, 2.284, -15.174], [-4.509, 4.796, -14.419], [-6.243, 0.581, -14.422], [-1.189, 4.731, -14.43], [-2.865, 0.599, -14.392], [-7.935, -3.565, -14.39], [-1.167, 7.165, -13.627], [-4.481, -1.097, -13.6], [-7.926, -1.165, -13.606], [-2.88, 3.039, -13.596], [-6.278, 3.138, -13.531], [-6.138, -2.691, -12.716], [-4.708, 1.514, -12.699], [-2.771, 5.646, -12.673], [-1.282, 1.413, -12.637], [-7.838, 1.43, -12.687], [-4.498, 3.998, -12.193], [-1.172, 3.924, -12.158], [-6.226, -0.339, -12.133], [-3.076, -0.04, -12.033], [-7.786, 4.237, -11.998], [-6.282, 1.817, -10.739], [-1.962, 2.02, -10.429], [-2.2, 6.191, -10.472], [-6.262, -2.162, -10.392], [-4.215, 2.106, -9.01], [-8.331, 2.103, -9.007], [-8.304, -2.09, -8.775], [-4.205, 6.239, -8.794], [-4.174, 0.053, -7.304], [-4.178, 4.121, -7.274], [0.005, -0.05, -7.277], [-8.355, 0.07, -7.289], [-6.264, 0.0, -5.906], [-6.264, 4.176, -5.906], [-2.088, 0.0, -5.906], [-2.088, 4.176, -5.906], [-6.264, -2.088, -4.532], [-6.264, 2.088, -4.532], [-2.088, 6.264, -4.532], [-2.088, 2.088, -4.532], [-4.176, 6.264, -2.952], [-4.176, 2.088, -2.952], [0.0, 6.264, -2.952], [-8.351, -2.088, -2.952], [-4.176, 0.0, -1.374], [-4.176, 4.176, -1.374], [0.0, 0.0, -1.374], [-8.351, 0.0, -1.374], [-6.264, 0.0, -0.0], [-6.264, 4.176, -0.0], [-2.088, 0.0, -0.0], [-2.088, 4.176, -0.0], [-6.264, -2.088, 1.374], [-6.264, 2.088, 1.374], [-2.088, 6.264, 1.374], [-2.088, 2.088, 1.374], [-4.176, 6.264, 2.953], [-4.176, 2.088, 2.953], [0.0, 6.264, 2.953], [-8.351, -2.088, 2.953], [-4.176, 0.0, 4.532], [-4.176, 4.176, 4.532], [0.0, 0.0, 4.532], [-8.351, 0.0, 4.532], [-6.264, 0.0, 5.905], [-6.264, 4.176, 5.905], [-2.088, 0.0, 5.905], [-2.088, 4.176, 5.905], [-6.262, -2.094, 7.314], [-6.265, 2.088, 7.303], [-2.097, 6.286, 7.277], [-2.087, 2.066, 7.292], [-0.025, 6.401, 8.865], [-4.153, -1.916, 8.886], [-4.165, 2.009, 8.887], [-0.015, 1.941, 8.901], [-0.064, 4.186, 10.194], [-4.084, 4.233, 10.233], [-3.95, 0.066, 10.758], [-0.241, -0.02, 10.787], [-2.063, 4.079, 11.622], [-6.087, 4.171, 11.639], [-6.447, 0.031, 11.645], [-2.105, -0.316, 12.281], [-2.081, 2.04, 12.899], [-7.108, -1.868, 13.062], [-5.431, 2.287, 13.07], [-0.357, 6.546, 13.124], [-3.743, -1.8, 13.234], [-2.082, 5.017, 13.749], [-5.394, 4.966, 13.773], [-0.356, 0.67, 13.782], [-7.089, 0.763, 13.806], [-3.791, 0.677, 13.804], [-0.455, 3.238, 14.603], [-3.71, 3.204, 14.609], [-5.436, -0.933, 14.698], [-7.056, 3.246, 14.698], [-2.055, -0.918, 14.709], [-7.097, -2.645, 15.466], [-2.062, 1.515, 15.448], [-0.395, 5.687, 15.481], [-3.744, 5.687, 15.487], [-5.404, 1.524, 15.483], [-2.075, 4.02, 16.269], [-5.391, 4.023, 16.287], [-7.114, -0.15, 16.283], [-0.381, -0.138, 16.305], [-3.75, -0.127, 16.31], [-2.066, 6.519, 17.09], [-0.411, 2.342, 17.095], [-3.725, 2.338, 17.097], [-5.414, -1.835, 17.093], [-7.075, 2.341, 17.1], [-5.416, 0.671, 17.916], [-3.732, 4.852, 17.921], [-0.407, 4.851, 17.926], [-7.072, -3.496, 17.922], [-2.064, 0.673, 17.92], [-7.085, -1.006, 18.712], [-5.405, 3.174, 18.714], [-2.074, 3.172, 18.717], [-0.399, 7.345, 18.716], [-3.741, -1.002, 18.716], [-7.08, 1.511, 19.526], [-5.405, -2.663, 19.534], [-2.076, 5.691, 19.534], [-0.401, 1.509, 19.532], [-3.741, 1.508, 19.534], [-0.401, 4.011, 20.352], [-7.077, 4.01, 20.359], [-3.74, 4.011, 20.359], [-2.065, -0.162, 20.353], [-5.418, -0.166, 20.348], [-7.082, -1.842, 21.162], [-5.417, 2.338, 21.177], [-2.066, 2.337, 21.171], [-0.396, 6.511, 21.166], [-3.74, -1.836, 21.179], [-7.082, 0.677, 21.989], [-5.412, 4.854, 21.998], [-2.064, 4.852, 21.992], [-0.392, 0.679, 21.991], [-3.741, 0.685, 21.988], [-0.388, 3.171, 22.784], [-7.094, 3.176, 22.794], [-3.741, 3.158, 22.786], [-2.054, -0.998, 22.782], [-5.429, -1.006, 22.778], [-0.399, 5.684, 23.614], [-7.085, -2.664, 23.624], [-3.729, 5.678, 23.613], [-2.047, 1.516, 23.622], [-5.444, 1.514, 23.628]]}}, {"contact_face": "(110)", "contact_strains_percent": [4.1, 1.6], "area_angstrom2": 104.6, "formula": "As28Ga48Mo21Ni114Sb24", "electron_barrier_eV": 0.13, "hole_barrier_eV": 0.28, "interface_energy_J_per_m2": 0.6, "depth_of_the_deepest_atom_whose_bonding_differs_from_the_bulks_angstrom": 5.9, "k_mesh": [4, 2, 1], "largest_force_eV_per_angstrom": 0.08, "relaxation_settled": true, "thickest_mixed_layer_angstrom": 1.9, "contact_atoms": 135, "contact_atoms_over_3.6_angstrom_from_the_semiconductors": 77, "structure_from_the_learned_potential": {"lattice_angstrom": [[-8.351, 0.0, 0.0], [-4.176, -12.527, 0.0], [0.678, 4.009, 38.293]], "species": ["Mo", "Mo", "Mo", "Mo", "Mo", "Mo", "Mo", "Ni", "Ni", "Ni", "Ni", "Ni", "Ni", "Ni", "Ni", "Ni", "Ni", "Ni", "Ni", "Ni", "Ni", "Ni", "Ni", "Ni", "Ni", "Ni", "Ni", "Ni", "Ni", "Ni", "Ni", "Ni", "Ni", "Ni", "Ni", "As", "As", "As", "Ga", "Ga", "Ga", "Ga", "Ni", "Ga", "Sb", "Sb", "Sb", "Ni", "Sb", "Ga", "Sb", "Sb", "Ga", "Ga", "Ga", "Ga", "Ga", "Ga", "As", "As", "As", "As", "As", "As", "Ga", "Ga", "Ga", "Ga", "Ga", "Ga", "Sb", "Sb", "Sb", "Sb", "Sb", "Sb", "Ga", "Ga", "Ga", "Ga", "Ga", "Ga", "As", "As", "As", "As", "As", "As", "Ga", "Ga", "Ga", "Ga", "Ga", "Ga", "Sb", "Sb", "Sb", "Sb", "Sb", "Sb", "Ga", "Ga", "Ga", "Ga", "Ga", "Ga", "As", "As", "As", "As", "As", "As", "Ga", "Ga", "Ga", "Ga", "Ga", "Ga", "Sb", "Sb", "Sb", "Sb", "Sb", "Sb", "Ga", "Ga", "Ga", "Ga", "Ga", "Ga", "As", "As", "As", "As", "As", "As", "As", "Ni", "Ni", "Ni", "Ni", "Ni", "Ni", "Ni", "Ni", "Ni", "Ni", "Ni", "Ni", "Ni", "Ni", "Ni", "Ni", "Ni", "Ni", "Ni", "Ni", "Ni", "Ni", "Ni", "Ni", "Ni", "Ni", "Ni", "Ni", "Mo", "Mo", "Mo", "Mo", "Mo", "Mo", "Mo", "Ni", "Ni", "Ni", "Ni", "Ni", "Ni", "Ni", "Ni", "Ni", "Ni", "Ni", "Ni", "Ni", "Ni", "Ni", "Ni", "Ni", "Ni", "Ni", "Ni", "Ni", "Ni", "Ni", "Ni", "Ni", "Ni", "Ni", "Ni", "Mo", "Mo", "Mo", "Mo", "Mo", "Mo", "Mo", "Ni", "Ni", "Ni", "Ni", "Ni", "Ni", "Ni", "Ni", "Ni", "Ni", "Ni", "Ni", "Ni", "Ni", "Ni", "Ni", "Ni", "Ni", "Ni", "Ni", "Ni", "Ni", "Ni", "Ni", "Ni", "Ni", "Ni", "Ni"], "cartesian_positions_angstrom": [[-2.687, -6.112, -14.756], [-6.85, -4.3, -14.782], [-6.852, -7.91, -14.73], [-6.847, -0.74, -14.722], [-11.042, -9.706, -14.726], [-2.676, -2.514, -14.736], [-6.854, -11.464, -14.702], [-5.15, -6.113, -13.949], [-5.122, -2.528, -13.958], [-5.144, -9.698, -13.894], [-9.304, -11.488, -13.918], [-9.317, -7.881, -13.95], [-0.977, -0.744, -13.944], [-9.328, -4.301, -13.981], [-3.507, -4.341, -13.213], [-3.503, -7.895, -13.183], [-11.855, -11.486, -13.199], [-3.475, -0.73, -13.182], [-7.654, -2.54, -13.238], [-7.706, -6.067, -13.282], [-7.632, -9.655, -13.164], [-5.848, -0.801, -12.409], [-5.871, -7.889, -12.362], [-5.893, -4.284, -12.45], [-10.014, -9.705, -12.453], [-5.918, -11.509, -12.354], [-10.103, -6.063, -12.428], [-1.733, -2.521, -12.414], [-4.193, -9.769, -11.443], [-4.24, -2.593, -11.507], [-8.456, -0.807, -11.616], [-8.399, -11.387, -11.539], [-4.272, -6.126, -11.375], [-8.371, -7.758, -11.489], [-8.459, -4.262, -11.548], [-6.697, -6.03, -11.276], [-2.586, -4.279, -11.118], [-10.723, -7.963, -11.204], [-6.687, -2.566, -11.026], [-10.755, -11.563, -11.102], [-2.74, -0.797, -10.93], [-6.618, -9.591, -10.955], [-4.005, -8.045, -9.621], [-5.104, -11.72, -10.03], [-8.911, -2.475, -9.35], [-8.494, -6.39, -8.896], [-8.382, -10.49, -9.029], [-7.058, -0.774, -9.446], [-4.673, -1.934, -9.028], [-2.69, -5.967, -9.209], [-11.553, -10.324, -8.744], [-5.278, -6.115, -8.736], [-8.354, -8.439, -7.283], [-8.347, -4.223, -7.298], [-4.195, -8.247, -7.231], [-4.187, -4.019, -7.347], [-8.338, -12.494, -7.282], [0.021, -0.188, -7.413], [-10.439, -8.351, -5.906], [-2.088, -4.176, -5.906], [-6.264, -8.351, -5.906], [-6.264, -4.176, -5.906], [-10.439, -12.527, -5.906], [-6.264, -12.527, -5.906], [-10.439, -10.439, -4.532], [-10.439, -6.264, -4.532], [-6.264, -10.439, -4.532], [-6.264, -6.264, -4.532], [-6.264, -2.088, -4.532], [-2.088, -2.088, -4.532], [-8.351, -10.439, -2.952], [-8.351, -6.264, -2.952], [-4.176, -10.439, -2.952], [-4.176, -6.264, -2.952], [-4.176, -2.088, -2.952], [-8.351, -2.088, -2.952], [-8.351, -8.351, -1.374], [-8.351, -4.176, -1.374], [-4.176, -8.351, -1.374], [-4.176, -4.176, -1.374], [-8.351, -12.527, -1.374], [0.0, 0.0, -1.374], [-10.439, -8.351, -0.0], [-2.088, -4.176, -0.0], [-6.264, -8.351, -0.0], [-6.264, -4.176, -0.0], [-10.439, -12.527, -0.0], [-6.264, -12.527, -0.0], [-10.439, -10.439, 1.374], [-10.439, -6.264, 1.374], [-6.264, -10.439, 1.374], [-6.264, -6.264, 1.374], [-6.264, -2.088, 1.374], [-2.088, -2.088, 1.374], [-8.351, -10.439, 2.953], [-8.351, -6.264, 2.953], [-4.176, -10.439, 2.953], [-4.176, -6.264, 2.953], [-4.176, -2.088, 2.953], [-8.351, -2.088, 2.953], [-8.351, -8.351, 4.532], [-8.351, -4.176, 4.532], [-4.176, -8.351, 4.532], [-4.176, -4.176, 4.532], [-8.351, -12.527, 4.532], [0.0, 0.0, 4.532], [-10.439, -8.351, 5.905], [-2.088, -4.176, 5.905], [-6.264, -8.351, 5.905], [-6.264, -4.176, 5.905], [-10.439, -12.527, 5.905], [-6.264, -12.527, 5.905], [-10.482, -10.439, 7.283], [-10.372, -6.263, 7.288], [-6.196, -10.439, 7.287], [-6.308, -6.262, 7.285], [-6.312, -2.087, 7.276], [-2.023, -2.087, 7.284], [-4.172, -2.097, 8.762], [-4.166, -6.269, 8.783], [-8.342, -10.453, 8.782], [-4.163, -10.512, 8.995], [-8.342, -6.202, 8.998], [-8.346, -2.094, 9.017], [-4.328, -4.17, 10.329], [-4.326, -0.025, 10.329], [-4.279, -8.298, 10.449], [-8.453, -8.423, 10.444], [-0.01, -0.069, 10.813], [-8.362, -4.114, 10.816], [-6.291, -2.092, 12.026], [-2.383, -0.294, 12.045], [-2.385, -3.887, 12.046], [-6.288, -5.705, 12.036], [-6.458, -9.234, 12.051], [-10.462, -11.005, 12.036], [-10.633, -7.476, 12.053], [-9.048, -2.093, 12.545], [-9.05, -5.651, 12.608], [-4.879, -11.064, 12.607], [-8.972, -9.18, 12.62], [-4.8, -7.53, 12.621], [-4.795, -3.906, 12.616], [-4.794, -0.278, 12.616], [-7.364, -3.885, 13.245], [-7.365, -0.301, 13.243], [-7.334, -7.425, 13.372], [-3.165, -2.092, 13.386], [-11.511, -9.289, 13.368], [-3.166, -5.695, 13.392], [-7.343, -11.017, 13.394], [-1.435, -3.871, 14.201], [-1.436, -0.317, 14.202], [-9.777, -7.449, 14.222], [-5.602, -9.266, 14.221], [-9.766, -11.031, 14.221], [-5.589, -5.683, 14.22], [-5.598, -2.093, 14.206], [-8.097, -2.094, 14.904], [-8.101, -5.654, 14.939], [-3.926, -11.062, 14.938], [-3.93, -3.885, 14.967], [-3.932, -0.304, 14.967], [-8.103, -9.239, 14.97], [-3.926, -7.477, 14.968], [-6.42, -3.883, 15.712], [-6.421, -0.309, 15.712], [-2.232, -5.666, 15.744], [-2.232, -2.095, 15.744], [-6.413, -7.463, 15.738], [-6.41, -11.05, 15.745], [-10.59, -9.254, 15.737], [-0.529, -0.314, 16.507], [-8.88, -11.042, 16.526], [-4.703, -9.262, 16.52], [-8.878, -3.876, 16.508], [-4.707, -2.095, 16.519], [-8.877, -7.453, 16.522], [-4.701, -5.675, 16.524], [-3.031, -0.307, 17.319], [-11.381, -11.049, 17.303], [-7.2, -9.253, 17.318], [-3.028, -3.884, 17.319], [-7.207, -2.097, 17.294], [-3.022, -7.463, 17.316], [-7.2, -5.668, 17.305], [-1.323, -2.097, 18.07], [-5.507, -0.309, 18.058], [-5.496, -11.048, 18.071], [-9.665, -5.669, 18.072], [-5.503, -3.886, 18.056], [-9.668, -9.248, 18.066], [-5.492, -7.465, 18.067], [-3.822, -2.098, 18.866], [-7.998, -0.309, 18.857], [-7.994, -11.042, 18.868], [-3.813, -5.676, 18.867], [-7.992, -3.886, 18.862], [-3.813, -9.254, 18.862], [-7.985, -7.458, 18.867], [-2.116, -3.891, 19.649], [-6.298, -2.104, 19.638], [-2.122, -0.307, 19.648], [-10.462, -7.462, 19.65], [-6.288, -5.677, 19.646], [-10.47, -11.038, 19.636], [-6.29, -9.25, 19.65], [-8.776, -2.102, 20.422], [-4.601, -0.307, 20.424], [-4.595, -11.038, 20.426], [-8.764, -5.677, 20.437], [-4.595, -3.892, 20.427], [-8.763, -9.244, 20.427], [-4.59, -7.462, 20.43], [-2.92, -2.105, 21.219], [-7.095, -0.303, 21.203], [-7.087, -11.039, 21.222], [-2.911, -5.679, 21.226], [-7.087, -3.898, 21.226], [-11.259, -9.246, 21.22], [-7.079, -7.457, 21.232], [-9.559, -3.897, 21.99], [-5.38, -2.105, 21.976], [-1.208, -0.306, 21.975], [-9.549, -7.464, 21.997], [-5.374, -5.678, 21.998], [-9.546, -11.029, 21.97], [-5.38, -9.245, 21.988], [-3.709, -3.898, 22.788], [-7.892, -2.097, 22.737], [-3.703, -0.311, 22.764], [-3.707, -7.468, 22.778], [-7.882, -5.68, 22.798], [-3.703, -11.033, 22.752], [-7.874, -9.246, 22.775]]}, "structure_relaxed_in_r2scan": {"lattice_angstrom": [[-8.351, 0.0, 0.0], [-4.176, -12.527, 0.0], [0.766, 4.015, 38.323]], "species": ["Mo", "Mo", "Mo", "Mo", "Mo", "Mo", "Mo", "Ni", "Ni", "Ni", "Ni", "Ni", "Ni", "Ni", "Ni", "Ni", "Ni", "Ni", "Ni", "Ni", "Ni", "Ni", "Ni", "Ni", "Ni", "Ni", "Ni", "Ni", "Ni", "Ni", "Ni", "Ni", "Ni", "Ni", "Ni", "As", "As", "As", "Ga", "Ga", "Ga", "Ga", "Ni", "Ga", "Sb", "Sb", "Sb", "Ni", "Sb", "Ga", "Sb", "Sb", "Ga", "Ga", "Ga", "Ga", "Ga", "Ga", "As", "As", "As", "As", "As", "As", "Ga", "Ga", "Ga", "Ga", "Ga", "Ga", "Sb", "Sb", "Sb", "Sb", "Sb", "Sb", "Ga", "Ga", "Ga", "Ga", "Ga", "Ga", "As", "As", "As", "As", "As", "As", "Ga", "Ga", "Ga", "Ga", "Ga", "Ga", "Sb", "Sb", "Sb", "Sb", "Sb", "Sb", "Ga", "Ga", "Ga", "Ga", "Ga", "Ga", "As", "As", "As", "As", "As", "As", "Ga", "Ga", "Ga", "Ga", "Ga", "Ga", "Sb", "Sb", "Sb", "Sb", "Sb", "Sb", "Ga", "Ga", "Ga", "Ga", "Ga", "Ga", "As", "As", "As", "As", "As", "As", "As", "Ni", "Ni", "Ni", "Ni", "Ni", "Ni", "Ni", "Ni", "Ni", "Ni", "Ni", "Ni", "Ni", "Ni", "Ni", "Ni", "Ni", "Ni", "Ni", "Ni", "Ni", "Ni", "Ni", "Ni", "Ni", "Ni", "Ni", "Ni", "Mo", "Mo", "Mo", "Mo", "Mo", "Mo", "Mo", "Ni", "Ni", "Ni", "Ni", "Ni", "Ni", "Ni", "Ni", "Ni", "Ni", "Ni", "Ni", "Ni", "Ni", "Ni", "Ni", "Ni", "Ni", "Ni", "Ni", "Ni", "Ni", "Ni", "Ni", "Ni", "Ni", "Ni", "Ni", "Mo", "Mo", "Mo", "Mo", "Mo", "Mo", "Mo", "Ni", "Ni", "Ni", "Ni", "Ni", "Ni", "Ni", "Ni", "Ni", "Ni", "Ni", "Ni", "Ni", "Ni", "Ni", "Ni", "Ni", "Ni", "Ni", "Ni", "Ni", "Ni", "Ni", "Ni", "Ni", "Ni", "Ni", "Ni"], "cartesian_positions_angstrom": [[-2.722, -6.1, -14.808], [-6.885, -4.292, -14.831], [-6.899, -7.898, -14.785], [-6.886, -0.747, -14.789], [-11.096, -9.695, -14.792], [-2.726, -2.53, -14.801], [-6.892, -11.476, -14.791], [-5.217, -6.098, -13.988], [-5.179, -2.543, -14.014], [-5.196, -9.692, -13.96], [-9.351, -11.499, -13.991], [-9.378, -7.871, -14.021], [-1.028, -0.761, -14.022], [-9.383, -4.297, -14.026], [-3.566, -4.354, -13.257], [-3.542, -7.852, -13.234], [-11.895, -11.501, -13.271], [-3.505, -0.737, -13.26], [-7.672, -2.527, -13.275], [-7.769, -6.043, -13.335], [-7.656, -9.692, -13.253], [-5.853, -0.811, -12.492], [-5.92, -7.87, -12.446], [-5.972, -4.253, -12.448], [-10.038, -9.737, -12.549], [-5.964, -11.519, -12.452], [-10.162, -6.055, -12.444], [-1.783, -2.518, -12.498], [-4.235, -9.731, -11.571], [-4.311, -2.579, -11.557], [-8.523, -0.795, -11.707], [-8.41, -11.397, -11.59], [-4.428, -6.135, -11.352], [-8.361, -7.848, -11.696], [-8.495, -4.19, -11.591], [-6.837, -6.021, -11.305], [-2.64, -4.259, -11.164], [-10.7, -8.013, -11.286], [-6.751, -2.451, -10.981], [-10.774, -11.566, -11.188], [-2.768, -0.816, -11.001], [-6.639, -9.596, -11.05], [-3.915, -8.161, -9.621], [-5.114, -11.589, -10.181], [-8.976, -2.41, -9.354], [-8.337, -6.298, -8.783], [-8.318, -10.483, -9.06], [-7.447, -0.432, -9.426], [-4.674, -1.991, -9.065], [-2.526, -6.116, -9.43], [-11.388, -10.384, -8.742], [-5.141, -6.175, -8.8], [-8.339, -8.446, -7.29], [-8.339, -4.134, -7.28], [-4.182, -8.34, -7.248], [-4.18, -4.054, -7.359], [-8.346, -12.516, -7.344], [0.006, -0.158, -7.293], [-10.439, -8.351, -5.906], [-2.088, -4.176, -5.906], [-6.264, -8.351, -5.906], [-6.264, -4.176, -5.906], [-10.439, -12.527, -5.906], [-6.264, -12.527, -5.906], [-10.439, -10.439, -4.532], [-10.439, -6.264, -4.532], [-6.264, -10.439, -4.532], [-6.264, -6.264, -4.532], [-6.264, -2.088, -4.532], [-2.088, -2.088, -4.532], [-8.351, -10.439, -2.952], [-8.351, -6.264, -2.952], [-4.176, -10.439, -2.952], [-4.176, -6.264, -2.952], [-4.176, -2.088, -2.952], [-8.351, -2.088, -2.952], [-8.351, -8.351, -1.374], [-8.351, -4.176, -1.374], [-4.176, -8.351, -1.374], [-4.176, -4.176, -1.374], [-8.351, -12.527, -1.374], [0.0, 0.0, -1.374], [-10.439, -8.351, -0.0], [-2.088, -4.176, -0.0], [-6.264, -8.351, -0.0], [-6.264, -4.176, -0.0], [-10.439, -12.527, -0.0], [-6.264, -12.527, -0.0], [-10.439, -10.439, 1.374], [-10.439, -6.264, 1.374], [-6.264, -10.439, 1.374], [-6.264, -6.264, 1.374], [-6.264, -2.088, 1.374], [-2.088, -2.088, 1.374], [-8.351, -10.439, 2.953], [-8.351, -6.264, 2.953], [-4.176, -10.439, 2.953], [-4.176, -6.264, 2.953], [-4.176, -2.088, 2.953], [-8.351, -2.088, 2.953], [-8.351, -8.351, 4.532], [-8.351, -4.176, 4.532], [-4.176, -8.351, 4.532], [-4.176, -4.176, 4.532], [-8.351, -12.527, 4.532], [0.0, 0.0, 4.532], [-10.439, -8.351, 5.905], [-2.088, -4.176, 5.905], [-6.264, -8.351, 5.905], [-6.264, -4.176, 5.905], [-10.439, -12.527, 5.905], [-6.264, -12.527, 5.905], [-10.496, -10.444, 7.289], [-10.387, -6.264, 7.291], [-6.21, -10.44, 7.292], [-6.322, -6.259, 7.29], [-6.312, -2.088, 7.278], [-2.02, -2.088, 7.291], [-4.177, -2.089, 8.77], [-4.187, -6.266, 8.795], [-8.362, -10.439, 8.794], [-4.186, -10.521, 8.998], [-8.364, -6.185, 8.998], [-8.344, -2.09, 9.015], [-4.372, -4.164, 10.338], [-4.369, -0.012, 10.338], [-4.345, -8.313, 10.442], [-8.521, -8.394, 10.443], [-0.082, -0.081, 10.811], [-8.438, -4.103, 10.811], [-6.319, -2.094, 12.031], [-2.416, -0.303, 12.073], [-2.418, -3.89, 12.073], [-6.34, -5.706, 12.044], [-6.479, -9.239, 12.057], [-10.504, -11.008, 12.042], [-10.652, -7.477, 12.055], [-9.001, -2.096, 12.509], [-9.032, -5.642, 12.608], [-4.864, -11.076, 12.604], [-8.961, -9.187, 12.614], [-4.789, -7.529, 12.613], [-4.816, -3.911, 12.619], [-4.814, -0.279, 12.619], [-7.372, -3.887, 13.27], [-7.373, -0.298, 13.266], [-7.341, -7.43, 13.39], [-3.171, -2.095, 13.388], [-11.517, -9.285, 13.385], [-3.17, -5.697, 13.399], [-7.347, -11.02, 13.401], [-1.441, -3.862, 14.206], [-1.442, -0.324, 14.207], [-9.788, -7.453, 14.226], [-5.612, -9.263, 14.226], [-9.776, -11.029, 14.229], [-5.6, -5.687, 14.229], [-5.608, -2.093, 14.215], [-8.088, -2.094, 14.912], [-8.09, -5.656, 14.949], [-3.917, -11.059, 14.945], [-3.914, -3.885, 14.963], [-3.915, -0.304, 14.964], [-8.09, -9.244, 14.974], [-3.915, -7.471, 14.973], [-6.416, -3.879, 15.718], [-6.418, -0.306, 15.718], [-2.223, -5.666, 15.749], [-2.225, -2.093, 15.752], [-6.407, -7.459, 15.747], [-6.4, -11.046, 15.749], [-10.585, -9.253, 15.746], [-0.535, -0.312, 16.501], [-8.886, -11.043, 16.518], [-4.711, -9.259, 16.513], [-8.884, -3.874, 16.501], [-4.711, -2.093, 16.509], [-8.885, -7.452, 16.512], [-4.708, -5.67, 16.516], [-3.013, -0.305, 17.307], [-11.369, -11.044, 17.298], [-7.186, -9.255, 17.31], [-3.012, -3.88, 17.307], [-7.196, -2.093, 17.287], [-3.01, -7.454, 17.309], [-7.188, -5.664, 17.301], [-1.307, -2.098, 18.065], [-5.487, -0.311, 18.055], [-5.481, -11.049, 18.067], [-9.651, -5.669, 18.067], [-5.482, -3.882, 18.055], [-9.652, -9.249, 18.063], [-5.476, -7.462, 18.066], [-3.788, -2.096, 18.854], [-7.961, -0.309, 18.848], [-7.962, -11.043, 18.856], [-3.783, -5.67, 18.855], [-7.958, -3.883, 18.852], [-3.781, -9.25, 18.851], [-7.954, -7.455, 18.852], [-2.091, -3.886, 19.637], [-6.27, -2.098, 19.628], [-2.095, -0.308, 19.634], [-10.437, -7.46, 19.636], [-6.262, -5.669, 19.634], [-10.444, -11.038, 19.621], [-6.265, -9.248, 19.631], [-8.756, -2.1, 20.407], [-4.578, -0.308, 20.408], [-4.575, -11.039, 20.409], [-8.75, -5.673, 20.419], [-4.576, -3.886, 20.413], [-8.747, -9.244, 20.408], [-4.577, -7.461, 20.416], [-2.884, -2.103, 21.202], [-7.056, -0.3, 21.186], [-7.05, -11.04, 21.193], [-2.879, -5.673, 21.205], [-7.057, -3.894, 21.205], [-11.222, -9.245, 21.199], [-7.052, -7.459, 21.205], [-9.536, -3.893, 21.974], [-5.352, -2.102, 21.968], [-1.172, -0.305, 21.957], [-9.522, -7.458, 21.981], [-5.345, -5.67, 21.982], [-9.507, -11.03, 21.948], [-5.347, -9.254, 21.962], [-3.66, -3.887, 22.774], [-7.836, -2.089, 22.716], [-3.652, -0.308, 22.738], [-3.653, -7.469, 22.751], [-7.832, -5.673, 22.777], [-3.642, -11.038, 22.739], [-7.82, -9.253, 22.748]]}}], "notes_on_the_results": {"notes": ["the chemical potentials given are in the middle of the range that the two crystals allow; the search could add or remove atoms at those, as if from a reservoir, and the interface energy includes what that gained; had the two crystals been their only source, with pure elements left over, the same cells would give about 0.8 J/m², or less if those elements reacted in turn", "at electron barriers under 0.19 eV the Fermi level is inside r²SCAN's own conduction band, whose electrons may hold the barrier up", "at hole barriers under −0.03 eV the Fermi level is inside r²SCAN's own valence band, whose holes may hold the barrier up", "in 1 of its 2 cells the two crystals have mixed, so the interface isn't abrupt: the barrier there is that of the mixed layer found, and not of the contact's own crystal and face, and the interface energy includes the heat of that reaction, as far as this thin cell and short search let it go"]}, "run_times": ["structure search with the learned potential PET-MAD, 10 runs (153 to 235 atoms): 532 to 1,201 s each on 16 vCPUs (AMD EPYC, Intel Xeon).", "r²SCAN relaxation in our DFT code (164 atoms): 273 s on 16 vCPUs (AMD EPYC).", "r²SCAN single point in our DFT code (164 atoms): 559 s on 60 vCPUs (AMD EPYC).", "r²SCAN relaxation in our DFT code (235 atoms): 582 s on 60 vCPUs (AMD EPYC).", "r²SCAN single point in our DFT code (235 atoms): 266 s on 60 vCPUs (AMD EPYC)."]}